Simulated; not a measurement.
{"formula": "SrHg2O2Cl2", "space_group": "P2_1/c", "property": "point defect", "of": {"defect": "O vacancy", "site": ["O", "4e", 0.1522, 0.6827, 0.7288]}, "method": {"name": "HSE06 supercell at one k-point, with the atoms held where r²SCAN left them after a search in PBEsol, and corrected for its size", "program": "VASP 6.6.1, with our DFT code for the band gap and the permittivities, and pydefect 0.10.1 for the correction", "known_error": "Seven anion vacancies' levels were 0.5 eV from measured ones on average."}, "notes": ["Charges from +2 to 0 were calculated, in a supercell of 56 atoms whose images lie 10.9 Å apart. There, at one mean-value k-point, away from Γ, VASP relaxed nine defect structures with PBEsol, and then, with r²SCAN, the best at each charge that the defect held. A relaxation stops, often at its first step in the second functional, once it is predicted to gain under 4 meV more in the first or 8 meV in the second, and that gain is counted. One that runs out of steps may have up to 50 meV left. The size correction (after Kumagai and Oba) uses a static permittivity of 9.7 to 10.9 by axis. Of two sites it is on the one that is lowest at a charge of +2, by 0.39 eV in PBEsol. Its other charges were started only there, and on another site its levels may differ.", "The remaining notes are on the crystal's structure and ground state.", "The gap in r²SCAN is typically 20 to 30% too narrow, by our tests."], "caution": "Some of these results are doubtful; see the notes after them.", "values": {"host_band_gap_eV": 3.08, "stable_charges": [2, 0], "further_charges_may_be_stable": true, "transition_levels": [{"charges": "+2/0", "above_valence_band_eV": 1.46, "below_conduction_band_eV": 1.62}]}, "structure": {"cell": {"a": 8.297, "b": 7.103, "c": 11.597, "beta": 122.32}, "sites": [["Sr", "4e", 0.1523, 0.1236, 0.3752], ["Hg", "4e", 0.233, 0.5629, 0.6051], ["Hg", "4e", 0.397, 0.6696, 0.3658], ["O", "4e", 0.1522, 0.6827, 0.7288], ["O", "4e", 0.3266, 0.0767, 0.9972], ["Cl", "4e", 0.0924, 0.1777, 0.6273], ["Cl", "4e", 0.4572, 0.6024, 0.1137]], "relaxed_in": "r²SCAN", "starting_structure": "a calculated one from the Materials Project"}, "ground_state": {"method": "r²SCAN", "program": "our DFT code", "energy_above_hull_meV_per_atom": 0, "magnetic_order": "none"}, "notes_on_the_results": {"notes": ["VASP then ran HSE06 on three of the defect's structures and on the perfect cell, with the atoms held. Those are the states that were stable in r²SCAN or might become so, and the hybrid hasn't tested any other charge. The valence-band top is the perfect cell's highest level, moved by r²SCAN's step from its k-point to the true top, and the gap of 3.1 eV is HSE06's by our DFT code. These values leave out spin–orbit coupling, which narrows the ground state's gap by 0.03 eV.", "As the Fermi level rises through the gap, the defect's charge goes from +2 to 0. (+2/0) lies 1.46 eV above the valence-band top and 1.62 eV below the conduction-band bottom. It takes more than one electron at once (negative U), and there the charge +1 lies 0.59 eV higher. No negative state was found to be stable in the gap.", "Counting from the valence-band top, the study from r²SCAN's energies, in the same gap, has (+2/0) at 1.33 eV.", "At a charge of +2, one Cl atom nearby moves 3.2 Å, into the empty site, and then has 2 Hg at 2.56 to 2.63 Å and 2 Sr at 2.93 to 2.97 Å. At a charge of 0, its 2 nearest Hg (at first 2.07 Å away) move about 0.3 Å inwards.", "No run was made at a negative charge, since the search stops where PBEsol shows no level of the defect's own for more electrons, so such a state isn't ruled out.", "At a charge of +2 it has in effect become Cl on O's site beside a vacancy of Cl. No barrier to that change was calculated, so a plain vacancy may persist, with other levels. Only the nearest neighbours are listed, so longer bonds may be left out.", "HSE06 often makes so wide a gap too narrow, by a few tenths of an eV or, in the widest, by over 2 eV, so levels may lie further from one edge or both than is given, and one just inside the true gap may be missed."]}, "run_times": {"this_property": ["Our DFT code, r²SCAN single point (28 atoms, 18 k-points): 21 s on 4 vCPUs (Intel Xeon).", "Our DFT code, HSE06 single point with band energies (28 atoms, 18 k-points, bands at 1 k-point): 3.6 min on 32 vCPUs (Intel Xeon).", "Our DFT code, r²SCAN single point with band energies (28 atoms, 36 k-points, bands at 4 k-points): 13 s on 16 vCPUs (AMD EPYC).", "Our DFT code, r²SCAN DFPT Γ-point phonons, permittivity and Born charges with their ground state (28 atoms, 36 k-points, further k-points of its own for the field's response): 4.4 min on 16 vCPUs (Intel Xeon).", "pydefect, finite-size charge corrections, 9 runs: 2 to 4 s each on 4 vCPUs, summing to 20 s.", "Its runs, timed or not, include those on the perfect crystal, and the semilocal search for the defect's structures."]}}